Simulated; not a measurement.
{"formula": "Ta3SiN4", "space_group": "Pm-3m", "property": "core-level binding energy in X-ray photoemission", "of": {"line": "Ta 4f7/2"}, "method": {"name": "HSE06 without the valence electrons' spin–orbit coupling, with a core electron lifted to the Fermi level on one atom in a supercell of 32 atoms, and the valence electrons relaxed (ΔSCF)", "program": "dft", "known_error": "In our tests without moments, this calculation in HSE06 put 15 measured lines of elements past Ti too low by 0.4 to 2.8 eV, so only differences between one element's crystals should be set against measurements."}, "notes": ["By the DFT code's own estimate, its PAW data for the atom with the hole could move these energies by up to 0.25 eV.", "The energies are the calculation's own, with no measured line to set their scale. In the supercell, the DFT code's search for a lower state of the electrons was off. Satellites, vibrations and surfaces are left out."], "structure": {"cell": {"a": 4.391}, "sites": [["Ta", "3c", 0, 0.5, 0.5], ["Si", "1a", 0, 0, 0], ["N", "1b", 0.5, 0.5, 0.5], ["N", "3d", 0.5, 0, 0]], "relaxed_in": "r²SCAN", "starting_structure": "an ordered model of a disordered alloy, made by putting other elements into a structure from the Materials Project or the Crystallography Open Database and relaxing it with the learned potential PET-OMat"}, "values": {"binding_energy_from_the_fermi_level_eV": 23.89, "counted_from": "the Fermi level"}, "ground_state": {"method": "r²SCAN", "program": "dft", "energy_above_hull_meV_per_atom": 782, "magnetic_order": "none"}, "notes_on_the_results": {"notes": ["The same calculation in plain r²SCAN gives 24.49 eV. Part of that difference is the core's own, and alike in all of the element's crystals.", "The energies include +0.10 eV, by which a finer search of the k-points moves their zero in the ground state's own functional."]}, "run_times": {"this_property": ["HSE06 single point (8 atoms, 256 k-points): 28 s on 16 vCPUs (AMD EPYC).", "HSE06 ΔSCF core-level binding energy from a ground state and a spin-polarised core-hole run (32 atoms, 4×4×4 k-mesh): 7.0 min on 16 vCPUs (AMD EPYC).", "r²SCAN single point (8 atoms, 256 k-points): 6 s on 4 vCPUs (AMD EPYC).", "r²SCAN ΔSCF core-level binding energy from a ground state and a spin-polarised core-hole run (32 atoms, 4×4×4 k-mesh): 20 s on 16 vCPUs (AMD EPYC).", "Together these used 2.1 vCPU-hours."]}}